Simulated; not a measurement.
{"formula": "V2CoPtH", "space_group": "P4/mmm", "property": "Bader charges", "method": {"name": "r²SCAN, with Bader's analysis of the density", "program": "our DFT code", "known_error": "In our tests on over 100 crystals, our DFT code's and VASP's mean charges of an element differed by 0.01 e in the median, and by about 0.3 e at most, in perchlorates, where our DFT code's match a calculation with all the electrons."}, "notes": ["A Bader charge is not an oxidation state: in a salt it's usually smaller, and in an alloy it also counts how the atoms share the space.", "Our own script averages the atoms' charges, and gives any maximum of the density on a bond between two like atoms of a non-metal or metalloid to those atoms.", "Electrons between the atoms, as in an electride, count as an atom's unless the density has a maximum there.", "The values leave out spin–orbit coupling.", "The remaining notes are on the crystal's structure and ground state.", "r²SCAN can give a metal moments that are too large, or that the real one lacks, and can choose the wrong order.", "r²SCAN puts the magnetic metals Cr, Fe and Co too low in energy beside many of their compounds, so this crystal's energy above the hull may be too high."], "structure": {"cell": {"a": 3.788, "c": 3.751}, "sites": [["V", "2e", 0, 0.5, 0.5], ["Co", "1a", 0, 0, 0], ["Pt", "1c", 0.5, 0.5, 0], ["H", "1b", 0, 0, 0.5]], "relaxed_in": "r²SCAN", "starting_structure": "a calculated one from the Open Quantum Materials Database"}, "values": {"mean_charges_e": {"V": 1.09, "Co": -0.01, "Pt": -1.59, "H": -0.57}, "mean_basin_volumes_Å3": {"V": 9.4, "Co": 11.2, "Pt": 20.1, "H": 3.7}}, "ground_state": {"method": "r²SCAN", "program": "our DFT code", "energy_above_hull_meV_per_atom": 33, "magnetic_order": "ferrimagnetic"}, "run_times": {"this_property": ["Our DFT code, r²SCAN single point with Bader charges (10 atoms, 800 k-points, spin-polarised): 52 s on 16 vCPUs (Intel Xeon)."]}}